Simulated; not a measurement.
{"formula": "K2AgFeCl6", "space_group": "P2_1/c", "property": "electric field gradients and quadrupole couplings", "method": {"name": "r²SCAN+U+rVV10 (U = 2.5 eV on Fe)", "program": "dft", "known_error": "In our tests on 74 crystals, none a known magnet or with a U, 83 quadrupole couplings lay typically 10% from the measured ones, but small ones can be far off, and in four salts with nearly degenerate d orbitals Fe's Mössbauer splittings were mostly 1.6 to 3 times too large."}, "notes": ["The gradients are for atoms at rest. Vzz is the tensor's principal value of largest size. A coupling is the size of eQVzz/h, for the isotope's tabulated quadrupole moment Q (Stone, IAEA, INDC(NDS)-0833, 2021). A site's number counts its element's sites in the structure's order.", "The gradients are those of the magnetic state, whose order, uneven filling of the orbitals or slight distortion can give a site a gradient or an asymmetry that the structure's symmetry forbids. Where it makes a site's atoms differ, the largest is given. An NQR line leaves out the hyperfine field of that order, which would split it.", "The remaining notes are on the crystal's structure and ground state.", "In our tests on five chlorides and bromides, the gap in r²SCAN with a U was up to 1.5 eV too narrow.", "r²SCAN+U+rVV10 can choose the wrong magnetic order, or give one to a crystal that really has none."], "caution": "Some of these results are doubtful; see the notes after them.", "values": {"sites": {"K": {"Vzz_1e21_V_per_m2": -0.66, "asymmetry": 0.91, "isotope": "39K", "quadrupole_coupling_size_MHz": 0.961, "highest_NQR_line_MHz": 0.542}, "Ag": {"Vzz_1e21_V_per_m2": -0.72, "asymmetry": 0.5}, "Fe": {"Vzz_1e21_V_per_m2": -0.5, "asymmetry": 0.57}, "Cl1": {"Vzz_1e21_V_per_m2": 12.5, "asymmetry": 0.01, "Vzz_axis": "towards a neighbouring Fe", "isotope": "35Cl", "quadrupole_coupling_size_MHz": 24.6, "highest_NQR_line_MHz": 12.3}, "Cl2": {"Vzz_1e21_V_per_m2": 12.7, "asymmetry": 0.02, "Vzz_axis": "towards a neighbouring Fe", "isotope": "35Cl", "quadrupole_coupling_size_MHz": 25.2, "highest_NQR_line_MHz": 12.6}, "Cl3": {"Vzz_1e21_V_per_m2": 13.2, "asymmetry": 0.11, "Vzz_axis": "towards a neighbouring Fe", "isotope": "35Cl", "quadrupole_coupling_size_MHz": 26.1, "highest_NQR_line_MHz": 13.1}}}, "structure": {"cell": {"a": 6.904, "b": 7.127, "c": 12.073, "beta": 124.57}, "sites": [["K", "4e", 0.2312, 0.0635, 0.7506], ["Ag", "2a", 0, 0, 0], ["Fe", "2d", 0.5, 0, 0.5], ["Cl", "4e", 0.1786, 0.188, 0.4629], ["Cl", "4e", 0.28, 0.7179, 0.466], ["Cl", "4e", 0.3364, 0.0058, 0.2639]], "relaxed_in": "r²SCAN+U+rVV10 (U = 2.5 eV on Fe)", "starting_structure": "a calculated one from the Alexandria database"}, "ground_state": {"method": "r²SCAN+U+rVV10", "program": "dft", "energy_above_hull_meV_per_atom": 0, "magnetic_order": "antiferromagnetic"}, "notes_on_the_results": {"notes": ["By Löwdin's projections, Cl1's p orbital along the axis of Vzz holds 1.76 electrons, and the two across it 1.94 each on average; Cl2's p orbital along the axis of Vzz holds 1.76 electrons, and the two across it 1.94 each on average; Cl3's p orbital along the axis of Vzz holds 1.75 electrons, and the two across it 1.94 each on average. These counts move charge from anions to cations, so they compare only between sites with like neighbours, and to about 0.03 electron. In our tests an imbalance of under 0.2 electron followed the gradient poorly.", "Where the asymmetry is near 1, Vzz's sign and axis say little."]}, "run_times": {"this_property": ["r²SCAN+U+rVV10 single point with electric field gradients (20 atoms, 90 k-points, spin-polarised): 47 s on 16 vCPUs (AMD EPYC).", "r²SCAN+U+rVV10 single point (20 atoms, 90 k-points, spin-polarised): 53 s on 16 vCPUs (AMD EPYC).", "Together these used 27 vCPU-minutes."]}}